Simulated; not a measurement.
{"formula": "FeH3", "space_group": "Pm-3m", "property": "magnetocrystalline anisotropy and orbital moments", "method": {"name": "r²SCAN with spin–orbit coupling, in the projected form, by second variation, summed by tetrahedra", "program": "dft", "known_error": "On 20 ferromagnetic metals in our tests, given their measured structures and orders, it had the measured easy direction for 16 and the anisotropy constant within a factor of two for 10, but another order can reverse its sign. r²SCAN has no unique form for spins that can tilt. On 60 random magnets with small cells, in the DFT code but with smearing, older PAW data and coarser k-meshes, the spin–orbit part in its multicollinear form, which we trust less, differed from the projected form's by a median of 21%, and had the other sign for 6. In the projected form, second variation came within 10% of self-consistent runs for 56 of the 58 of those that had both."}, "notes": ["The anisotropy is for 0 K, and includes the dipolar energy. We haven't tested the orbital moments against measurements.", "The remaining notes are on the crystal's structure and ground state.", "r²SCAN can give a metal moments that are too large, or that the real one lacks, and can choose the wrong order."], "caution": "The crystal's structure or ground state is in some doubt; see the notes after the results.", "values": {"anisotropy_constant_MJ_per_m3": 2.48, "anisotropy_energy_meV_per_magnetic_atom": 0.29, "easy_axis": "a", "direction_is_clear_of_the_k_point_error": true, "orbital_moments_μB": {"spins along a": {"Fe": 0.053}, "spins along b": {"Fe": 0.041}}}, "structure": {"cell": {"a": 2.664}, "sites": [["Fe", "1a", 0, 0, 0], ["H", "3c", 0, 0.5, 0.5]], "relaxed_in": "r²SCAN", "starting_structure": "a calculated one from the Open Quantum Materials Database"}, "ground_state": {"method": "r²SCAN", "program": "dft", "energy_above_hull_meV_per_atom": 391, "magnetic_order": "antiferromagnetic"}, "notes_on_the_results": {"notes": ["In the calculated order, spins are opposed in 2/3 of the Fe–Fe pairs at 2.66 Å and in 2/3 at 3.77 Å. The real crystal's pattern can be another.", "Spin–orbit coupling is added to the collinear state by second variation. In r²SCAN the spin moments within atomic spheres are Fe ±2.04 μB.", "The easy axis is a. Spins at right angles to it, along b, cost 0.292 meV per magnetic atom more, so K = 2.48 MJ/m³, to within about 0.09 from the k-points and how they are summed. The order has less symmetry than the crystal, and this is for the domain whose spins are reversed by the shortest step along b and kept by that along a.", "In meV per magnetic atom, the energy along b less that along a is made of +0.235 from spin–orbit coupling in second variation with smearing, +0.010 from removing the smearing and +0.048 from the dipolar fields between the atoms (without a sample's shape). Half the change in each element's spin–orbit energy is Fe +0.233, H +0.000. That splits what two elements cause together equally between them, and would add up to the first part if second order were exact.", "Orbital moments are means over a site's atoms, projected on orthogonalised (Löwdin) atomic orbitals, in second variation, and positive where parallel to the atom's spin.", "The dipolar part is summed over the spin density of the run without spin–orbit coupling. It leaves out each atom's field on itself, taking an atom to be all the points that lie nearest to it. With touching spheres as the atoms, it would be +0.045 meV per magnetic atom, in place of +0.048.", "In its projected form, r²SCAN sees the spin density only along the direction that is being tested, so a tilt of the spins away from that direction has no exchange field.", "The finest k-mesh has 8,192 points. The directions' energies are summed on it by tetrahedra, which have no smearing but converge more slowly with the k-mesh. The density, the spin and orbital moments and the elements' shares have a Gaussian smearing of 0.1 eV. The PAW data and the cutoff, of 561 eV, are the defaults of the DFT code.", "The remaining notes are on the crystal's structure and ground state.", "In its magnetic order, a distortion strains the crystal by up to 1.6%, which is averaged out in the structure that is given."]}, "run_times": {"this_property": ["r²SCAN single point (8 atoms, 1,024 k-points, spin-polarised): 8 s on 4 vCPUs (Intel Xeon).", "NumPy and SciPy, dipolar sum over the spin density: 3 s on 4 vCPUs (Intel Xeon).", "r²SCAN single point with force-theorem magnetic anisotropy, continued from the converged state (8 atoms, 1,024 k-points, 8,192-point k-mesh for the non-self-consistent bands, spin-polarised): 61 s on 4 vCPUs (Intel Xeon).", "Together these used 4.8 vCPU-minutes."]}}